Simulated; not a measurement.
{"material": "amorphous SiO₂/largely crystalline HfO₂ with an oxide layer of 50% Sr and 50% Ti", "family": "dipole layers between amorphous silica and largely crystalline hafnia", "design": {"dopant": "Sr", "codopant": "Ti", "share": 50}, "added_cations_1e14_per_cm2": {"Sr": 3.63, "Ti": 3.63}, "method": "Learned potentials made this structure. NEP89 quenched the two films, and PET-MAD relaxed them, and then, with every mass set to 25 u, melted the middle of the stack at 5000 K, held it at 3200 K for 4.5 ps, cooled it to 1400 K in 9 ps and then to 100 K, and relaxed it. r²SCAN at 500 eV (PAW, Γ point, dipole correction) then relaxed it for up to 12 steps, towards 0.12 eV/Å. Atoms tagged 0 stayed where the potentials put them, and those tagged 2 moved as one body. The undoped stacks' and crystalline oxides' values were calculated beforehand in the DFT code, with the same PAW files. A threshold shift is the vacuum step of a blank, which is the same stack with a layer of HfO₂, less this stack's.", "check_against_measurements": "This method missed its check: for six elements, differences between mean shifts were 0.32 V off, where 0.25 was allowed and predicting no change gives 0.44. That supports a large change's direction, and not its size. The other quantities are unchecked. Measured with Sr alone, in other stacks: the most negative of five caps of unknown dose (Kirsch et al., Applied Physics Letters, 2008), whose shifts were 0.25 to 0.6 V in size (Sivasubramani et al., VLSI Symposium 2007). Measured with Ti alone, in other stacks: about +0.25 V for 1 nm of its oxide (Maeng et al., Applied Physics Letters 96, 082905, 2010).", "limits": "There is no silicon channel, gate metal or fixed charge, and the layer was put at the interface by hand. The potentials have no explicit long-range electrostatics. PET-MAD's energies favour large dipoles more than r²SCAN's do, so it probably exaggerates differences between layers. The slab's free faces can set its gap. The melt's height is fixed by an assumed volume for each oxide, which the added thickness mostly repeats.", "note": "This is one small glass. Its step scatters from glass to glass by 0.6 to 1.2 V, depending on the layer, so only the mean of many is a prediction. A state's shares are as the DFT code divides it among the atoms, and another division would give other shares.", "zero_of_the_shifts": "The blank only adds HfO₂ to HfO₂, which should shift nothing, yet its vacuum step lies 0.26 ± 0.05 V from that of the stack with no layer, for an unknown cause. So the zero of these shifts is unsure by about that much, and those from the blank were mostly more negative than the measured ones.", "threshold_shift_of_all_cells_V": {"mean": -0.597, "standard_error": 0.075, "cells": 128, "mean_from_the_stack_with_no_layer": -0.332}, "r2SCAN": {"vacuum_step_hafnia_less_silica_eV": 0.347, "slab_gap_eV": 3.009, "highest_filled_state_shares": {"O": 0.95, "Si": 0.0, "Hf": 0.05, "Sr": 0.0, "Ti": 0.0}, "lowest_empty_state_shares": {"O": 0.21, "Si": 0.0, "Hf": 0.04, "Sr": 0.01, "Ti": 0.75}, "threshold_shift_V": -1.144, "largest_force_left_eV_per_angstrom": 0.118, "dopants": {"Sr": {"effective_coordination_number": 5.57, "oxygen_bond_angstrom": 2.558, "share_of_its_oxygens_on_Si": 0.42, "share_of_its_oxygens_on_Hf": 0.53}, "Ti": {"effective_coordination_number": 4.42, "oxygen_bond_angstrom": 1.871, "share_of_its_oxygens_on_Si": 0.12, "share_of_its_oxygens_on_Hf": 0.81}}, "Si_O_Si_bridges": 46, "oxygens_on_one_Si": 4, "O_O_bonds": 0}, "structure_from_the_learned_potentials": {"cell_angstrom": [10.5, 10.5, 29.0], "elements": "O Si O O Si O O O Si O O O Si Si O O Si O O Si Si Si O O O O O O O Si Si O O Si O Si Si O Si O O O O O O O Si O O Si O Si O Si O Si O O O Si O O O Si O O Si Si O O O O O O Hf O O Hf O Hf O Hf O O Hf O O O O O O Hf O O Hf Hf O O Hf O Hf O O O O O O Hf Hf Hf O Hf O Hf Hf O Hf O O O O Hf O O O Hf Hf O O Hf O O O Hf O O Hf O O O Hf O O O O Sr Sr O O O O O O Ti Ti O Ti O O O Ti O Sr Sr", "tags": "11101001111001111000000001101101110011010000100011111010011010010000101122212222121121212211212111112211211111222112112211221221122212111222122111111111111111111111", "positions_angstrom": [[10.285, 8.258, 12.798], [9.561, 9.541, 12.082], [5.981, 6.182, 9.153], [5.727, 4.44, 7.36], [3.009, 7.688, 11.269], [9.86, 3.636, 5.96], [4.069, 10.345, 7.699], [7.51, 7.926, 10.411], [0.782, 1.532, 11.874], [6.925, 3.93, 9.781], [8.218, 6.651, 12.563], [3.89, 1.062, 5.356], [5.192, 7.603, 6.144], [5.608, 1.983, 11.235], [0.927, 4.737, 10.043], [3.269, 5.653, 9.058], [1.689, 5.992, 9.29], [2.062, 2.992, 5.709], [9.553, 6.292, 6.118], [6.739, 4.906, 8.518], [4.602, 10.347, 6.154], [10.162, 10.208, 6.586], [0.714, 2.523, 7.896], [4.682, 3.587, 5.272], [3.867, 2.398, 7.615], [8.002, 9.34, 12.604], [2.312, 1.16, 12.234], [0.279, 1.008, 5.789], [8.865, 2.191, 9.191], [8.523, 8.677, 9.407], [3.622, 2.554, 5.995], [1.707, 7.241, 10.361], [5.021, 3.169, 12.122], [7.3, 7.92, 12.01], [6.201, 0.14, 6.321], [4.479, 6.776, 8.988], [9.764, 6.721, 13.132], [0.607, 1.478, 10.291], [4.22, 1.172, 8.641], [3.156, 0.687, 9.815], [7.399, 4.626, 5.384], [4.439, 8.884, 5.446], [8.222, 4.952, 7.831], [5.248, 6.187, 5.35], [5.414, 1.727, 9.593], [1.017, 6.368, 7.826], [5.783, 4.693, 5.768], [9.318, 7.638, 8.454], [7.626, 4.654, 15.198], [0.143, 4.369, 11.426], [2.889, 9.239, 11.747], [3.331, 0.232, 11.351], [10.235, 0.46, 12.51], [8.778, 4.847, 6.285], [4.871, 0.573, 11.841], [7.301, 9.563, 6.824], [8.658, 9.953, 6.045], [0.749, 3.106, 12.305], [3.245, 6.692, 12.522], [10.303, 7.266, 7.21], [7.262, 1.95, 11.355], [10.142, 0.188, 8.14], [4.367, 7.405, 7.515], [8.072, 2.961, 10.362], [7.586, 9.566, 8.426], [0.325, 8.695, 6.556], [10.347, 1.604, 8.908], [0.586, 2.57, 6.281], [9.118, 3.903, 11.159], [6.732, 8.081, 6.421], [9.529, 9.452, 10.455], [4.248, 7.78, 10.21], [8.745, 9.512, 21.714], [5.246, 6.789, 21.913], [1.746, 8.263, 23.298], [10.306, 3.53, 15.795], [3.488, 1.867, 23.722], [10.492, 0.426, 22.192], [5.239, 4.259, 21.716], [10.492, 5.675, 22.199], [7.048, 1.88, 16.163], [5.248, 8.262, 23.303], [3.415, 0.344, 14.715], [1.985, 8.346, 19.136], [6.994, 0.425, 22.2], [3.444, 5.685, 20.15], [6.992, 1.864, 23.727], [7.162, 1.603, 19.606], [10.496, 9.558, 23.666], [1.744, 6.788, 21.911], [8.249, 4.39, 17.704], [0.049, 9.643, 18.753], [1.742, 1.539, 21.906], [3.344, 3.246, 18.999], [8.74, 3.011, 23.303], [1.747, 4.354, 19.626], [3.744, 9.078, 16.883], [5.01, 8.32, 19.008], [7.237, 0.52, 17.596], [7.305, 7.158, 17.651], [1.74, 3.01, 23.3], [6.999, 9.558, 23.676], [5.222, 0.596, 18.193], [1.735, 0.226, 17.887], [3.495, 7.119, 23.722], [4.77, 6.054, 17.617], [3.602, 0.71, 20.119], [3.435, 9.724, 18.782], [3.692, 4.292, 17.047], [2.124, 9.86, 15.785], [10.492, 1.864, 23.724], [3.494, 5.675, 22.197], [8.745, 6.789, 21.912], [5.496, 7.928, 16.918], [5.005, 2.091, 19.485], [8.742, 1.542, 21.91], [9.171, 2.273, 19.618], [8.74, 9.714, 17.957], [3.498, 9.561, 23.674], [10.497, 7.116, 23.727], [5.094, 3.872, 15.528], [8.608, 6.155, 18.842], [5.251, 9.509, 21.717], [5.244, 1.538, 21.913], [2.451, 2.816, 16.448], [8.747, 8.262, 23.3], [6.993, 5.674, 22.201], [0.677, 8.481, 17.0], [0.482, 2.973, 18.891], [3.493, 0.425, 22.196], [6.983, 4.307, 23.677], [1.75, 9.51, 21.713], [2.936, 5.286, 15.215], [5.24, 3.013, 23.302], [6.98, 5.789, 20.059], [10.233, 0.652, 20.077], [5.145, 6.427, 19.539], [8.734, 4.261, 21.719], [6.997, 7.115, 23.728], [1.74, 4.26, 21.717], [0.654, 2.068, 16.902], [10.485, 4.307, 23.673], [3.489, 4.31, 23.674], [5.563, 3.484, 18.024], [0.191, 5.662, 12.36], [5.425, 9.762, 14.038], [8.966, 8.334, 16.02], [5.876, 7.749, 12.611], [6.64, 9.497, 16.246], [9.964, 7.763, 19.225], [9.15, 1.638, 17.788], [9.706, 6.377, 14.684], [4.888, 7.336, 15.059], [3.187, 6.844, 14.417], [9.276, 4.917, 16.015], [2.045, 8.156, 14.712], [6.675, 3.588, 16.502], [0.002, 5.443, 19.945], [0.547, 0.605, 15.575], [9.941, 6.208, 17.231], [0.96, 7.05, 18.178], [2.028, 5.484, 17.931], [3.257, 2.683, 14.106], [5.992, 5.258, 13.443]]}, "structure_after_r2SCAN": {"cell_angstrom": [10.5, 10.5, 29.0], "elements": "O Si O O Si O O O Si O O O Si Si O O Si O O Si Si Si O O O O O O O Si Si O O Si O Si Si O Si O O O O O O O Si O O Si O Si O Si O Si O O O Si O O O Si O O Si Si O O O O O O Hf O O Hf O Hf O Hf O O Hf O O O O O O Hf O O Hf Hf O O Hf O Hf O O O O O O Hf Hf Hf O Hf O Hf Hf O Hf O O O O Hf O O O Hf Hf O O Hf O O O Hf O O Hf O O O Hf O O O O Sr Sr O O O O O O Ti Ti O Ti O O O Ti O Sr Sr", "tags": "11101001111001111000000001101101110011010000100011111010011010010000101122212222121121212211212111112211211111222112112211221221122212111222122111111111111111111111", "positions_angstrom": [[10.291, 8.327, 12.718], [9.56, 9.617, 12.043], [5.985, 6.187, 9.143], [5.727, 4.44, 7.36], [3.009, 7.749, 11.239], [9.86, 3.636, 5.96], [4.069, 10.345, 7.699], [7.529, 7.946, 10.413], [0.782, 1.596, 11.871], [6.916, 3.914, 9.759], [8.172, 6.766, 12.606], [3.89, 1.062, 5.356], [5.192, 7.603, 6.144], [5.604, 2.007, 11.2], [0.912, 4.774, 10.037], [3.27, 5.658, 9.065], [1.691, 6.015, 9.294], [2.062, 2.992, 5.709], [9.553, 6.292, 6.118], [6.739, 4.906, 8.518], [4.602, 10.347, 6.154], [10.162, 10.208, 6.586], [0.714, 2.523, 7.896], [4.682, 3.587, 5.272], [3.867, 2.398, 7.615], [8.008, 9.442, 12.566], [2.308, 1.225, 12.223], [0.279, 1.008, 5.789], [8.858, 2.183, 9.174], [8.533, 8.691, 9.406], [3.622, 2.554, 5.995], [1.71, 7.282, 10.332], [5.011, 3.214, 12.045], [7.277, 8.03, 12.007], [6.201, 0.14, 6.321], [4.479, 6.776, 8.988], [9.741, 6.822, 13.11], [0.611, 1.518, 10.287], [4.22, 1.172, 8.641], [3.144, 0.742, 9.805], [7.399, 4.626, 5.384], [4.439, 8.884, 5.446], [8.222, 4.952, 7.831], [5.248, 6.187, 5.35], [5.443, 1.704, 9.556], [1.017, 6.368, 7.826], [5.783, 4.693, 5.768], [9.318, 7.638, 8.454], [7.641, 4.864, 15.147], [0.11, 4.417, 11.412], [2.85, 9.3, 11.69], [3.318, 0.292, 11.346], [10.223, 0.529, 12.488], [8.778, 4.847, 6.285], [4.865, 0.607, 11.806], [7.301, 9.563, 6.824], [8.658, 9.953, 6.045], [0.743, 3.172, 12.288], [3.258, 6.771, 12.495], [10.303, 7.266, 7.21], [7.256, 1.948, 11.337], [10.142, 0.188, 8.14], [4.367, 7.405, 7.515], [8.066, 2.955, 10.348], [7.586, 9.566, 8.426], [0.325, 8.695, 6.556], [10.347, 1.604, 8.908], [0.586, 2.57, 6.281], [9.103, 3.916, 11.125], [6.732, 8.081, 6.421], [9.528, 9.517, 10.416], [4.248, 7.816, 10.177], [8.763, 9.768, 21.638], [5.264, 7.045, 21.837], [1.764, 8.519, 23.223], [10.331, 3.748, 15.753], [3.505, 2.123, 23.646], [10.51, 0.682, 22.116], [5.257, 4.515, 21.64], [10.51, 5.931, 22.124], [7.066, 2.07, 16.071], [5.266, 8.518, 23.227], [3.492, 0.564, 14.662], [2.042, 8.577, 19.057], [7.011, 0.681, 22.124], [3.45, 5.942, 20.078], [7.009, 2.12, 23.652], [7.198, 1.826, 19.553], [10.514, 9.814, 23.59], [1.761, 7.044, 21.835], [8.264, 4.623, 17.648], [0.143, 9.859, 18.73], [1.76, 1.795, 21.831], [3.404, 3.502, 18.948], [8.758, 3.267, 23.228], [1.784, 4.585, 19.563], [3.824, 9.321, 16.812], [5.049, 8.53, 18.95], [7.302, 0.75, 17.543], [7.376, 7.398, 17.598], [1.758, 3.266, 23.224], [7.017, 9.814, 23.6], [5.274, 0.8, 18.142], [1.785, 0.448, 17.815], [3.513, 7.375, 23.646], [4.834, 6.259, 17.57], [3.624, 0.956, 20.04], [3.512, 9.956, 18.715], [3.738, 4.516, 17.005], [2.188, 10.09, 15.731], [10.51, 2.12, 23.648], [3.511, 5.931, 22.122], [8.762, 7.045, 21.836], [5.562, 8.134, 16.891], [5.048, 2.301, 19.435], [8.76, 1.798, 21.834], [9.206, 2.516, 19.562], [8.865, 9.994, 17.873], [3.516, 9.817, 23.598], [10.515, 7.372, 23.651], [5.112, 4.06, 15.452], [8.66, 6.373, 18.811], [5.269, 9.765, 21.642], [5.261, 1.794, 21.838], [2.476, 3.052, 16.405], [8.764, 8.518, 23.224], [7.01, 5.93, 22.125], [0.743, 8.702, 16.918], [0.526, 3.193, 18.838], [3.51, 0.681, 22.121], [7.001, 4.563, 23.601], [1.767, 9.766, 21.637], [2.986, 5.523, 15.193], [5.258, 3.269, 23.226], [7.009, 6.022, 19.99], [10.264, 0.887, 19.999], [5.168, 6.643, 19.503], [8.752, 4.517, 21.643], [7.015, 7.371, 23.652], [1.758, 4.516, 21.641], [0.676, 2.294, 16.849], [10.503, 4.563, 23.597], [3.506, 4.566, 23.598], [5.612, 3.671, 17.95], [0.111, 5.724, 12.321], [5.504, 9.977, 14.068], [9.014, 8.544, 15.989], [5.836, 7.925, 12.568], [6.716, 9.706, 16.214], [10.016, 7.985, 19.151], [9.156, 1.932, 17.715], [9.754, 6.558, 14.666], [4.956, 7.538, 15.023], [3.256, 7.067, 14.385], [9.285, 5.12, 16.002], [2.124, 8.405, 14.617], [6.697, 3.774, 16.427], [0.021, 5.657, 19.871], [0.651, 0.87, 15.471], [9.981, 6.419, 17.189], [1.015, 7.28, 18.099], [2.069, 5.709, 17.863], [3.224, 2.859, 14.079], [5.976, 5.4, 13.448]]}, "run_times": ["melt and quench of 2 cells with the learned potential PET-MAD, 64 runs (164 atoms): 2,207 to 5,026 s each on 4 vCPUs (AMD EPYC, Intel Xeon).", "r²SCAN relaxation, 128 runs (164 atoms): 118 to 1,129 s each on 16 vCPUs (AMD EPYC, Intel Xeon).", "HSE06 single point, 4 runs (164 atoms): 443 to 894 s each on 16 vCPUs (AMD EPYC, Intel Xeon)."]}